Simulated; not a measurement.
{"formula": "TiB", "space_group": "Pnma", "property": "surface energy and work function", "of": {"face": "(0 0 1)", "termination": "B, with Ti at 0.10 Å beneath it as cut"}, "method": {"name": "r²SCAN on a slab", "program": "dft", "known_error": "In our r²SCAN tests, work functions were 0.2 eV too low on average and up to 0.7 (37 faces of 16 crystals), and five elements' mean surface energies within 21% of measurement; compounds' are untested."}, "notes": ["The surface stress is rough: in our test on one face of a metal, it went from 0.8 to 1.9 N/m with the mesh and the thickness.", "The cut breaks 32.3 Ti–B (2.35 to 2.55 Å), 32.3 Ti–Ti (2.88 Å) and 10.8 B–B (1.81 Å) bonds per nm², for the two new faces together.", "The slab is bare and stoichiometric. A learned potential (PET-OMat) chose its cut and starting positions, from which r²SCAN relaxed it. A reconstruction may have been missed, and no other thickness was tried."], "values": {"surface_energy_J_per_m2": 3.05, "work_function_eV": 3.52, "tensile_surface_stress_averaged_over_directions_N_per_m": 1.5, "outer_atoms_move_out_from_slab_middle_A": {"B": -0.32}}, "structure": {"cell": {"a": 6.102, "b": 3.048, "c": 4.558}, "sites": [["Ti", "4c", 0.1776, 0.25, 0.1226], ["B", "4c", 0.03, 0.25, 0.5995]], "relaxed_in": "r²SCAN", "starting_structure": "a measured one from the Crystallography Open Database", "slab": {"atoms": 24, "thickness_A": 13.7, "surface_cell": {"a": 3.05, "b": 6.1, "gamma": 90.0}}}, "ground_state": {"method": "r²SCAN", "program": "dft", "energy_above_hull_meV_per_atom": 0, "magnetic_order": "none"}, "notes_on_the_results": {"notes": ["Another cut of this face gives 3.26 J/m²."]}, "run_times": {"this_property": ["The learned potential PET-OMat, first guess at the structure, which DFT may not use (8 atoms): 10 s on 4 vCPUs (AMD EPYC).", "The learned potential PET-OMat, screening and relaxations of candidate slabs, 4 runs (at most 112 atoms): from 31 s (1 face) to 2.9 min (13 faces) on 16 vCPUs (AMD EPYC), summing to 4.8 min.", "r²SCAN relaxation in a fixed cell, 4 runs (24 atoms, cell with vacuum): from 46 s (72 k-points, 4 steps) to 2.8 min (60 k-points, 6 steps) on 16 vCPUs, summing to 5.8 min.", "r²SCAN single point, 7 runs: from 12 s (24 atoms, 162 k-points, cell with vacuum) to 50 s (24 atoms, 216 k-points, cell with vacuum) on 16 vCPUs, summing to 2.7 min.", "Together these used 3.5 vCPU-hours.", "These runs were for 4 cuts of its faces together."]}}